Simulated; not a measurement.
{"formula": "NiNb2O6", "space_group": "Pbcn", "property": "formation and cohesive energy", "units": {"formation energy": "eV per atom", "cohesive energy": "eV per atom"}, "notes": ["The measured volume is a single paper's, mostly at room temperature, and other papers' can differ from it by 1 or 2%.", "These energies are for 0 K, without zero-point motion, and without spin–orbit coupling unless their method names it.", "The starting structure is a measured one from the Crystallography Open Database, with 36 atoms in the primitive cell.", "The ground states with a U are in r²SCAN+U (U = 2.4 eV on Ni) and PBE+U (U = 6.2 eV on Ni).", "Each ground state has the lowest of a few collinear magnetic orders, which needn't be the real crystal's.", "A method without structure_from relaxed the crystal itself. Its time sums all of its runs on this crystal, with any search of magnetic orders. A method with structure_from starts from that ground state, whose runs its time leaves out, and so does one with relaxed_again_from, which then relaxes the crystal by its own method. Runs on elements and free atoms, which many crystals share, are mostly left out too. Machines differ, so like runs' times can differ severalfold. K-points are counted before symmetry."], "notes_on_several_methods": [{"methods": ["B3LYP", "HSE06", "HSE06+D3", "HSEsol", "PBE0", "r²SCAN0", "r²SCANh"], "note": "Elemental Ni's magnetic order and energy are in doubt, since its d orbitals have several states. In our tests in HSE06, a ferromagnet of lower symmetry lay 0.05 eV per atom below the cubic one that was compared."}], "calculated": {"the local density approximation": [{"method": "LDA", "program": "our DFT code", "notes": ["Its PAW files were made for PBE, and in tests two programs' LDA formation energies typically differed by 0.01 eV per atom, and by 0.02 in oxides."], "values": {"formation energy": -2.52}, "volume_above_measured_percent": -5.4, "magnetic_order": "antiferromagnetic", "vCPU_hours": 4.7, "longest_run": "Our DFT code, LDA single point with band energies (72 atoms, 60 k-points, bands at 77 k-points, spin-polarised): 3.1 min on 16 vCPUs (Intel Xeon)"}], "GGAs": [{"method": "BLYP", "program": "our DFT code", "values": {"formation energy": -2.376}, "volume_above_measured_percent": 5.7, "magnetic_order": "ferromagnetic, undecided", "vCPU_hours": 3.4, "longest_run": "Our DFT code, BLYP single point (36 atoms, 96 k-points, spin-polarised): 2.5 min on 16 vCPUs (Intel Xeon)"}, {"method": "PBE", "program": "VASP 6.6.1", "values": {"formation energy": -2.226}, "volume_above_measured_percent": 2.1, "magnetic_order": "antiferromagnetic, undecided"}, {"method": "PBE", "program": "our DFT code", "values": {"formation energy": -2.223}, "volume_above_measured_percent": 2.0, "magnetic_order": "ferromagnetic, undecided", "vCPU_hours": 3.1, "longest_run": "Our DFT code, PBE single point (72 atoms, 48 k-points, spin-polarised): 2.2 min on 16 vCPUs (Intel Xeon)"}, {"method": "PBEsol", "program": "our DFT code", "values": {"formation energy": -2.273}, "volume_above_measured_percent": -2.3, "magnetic_order": "antiferromagnetic", "vCPU_hours": 5.1, "longest_run": "Our DFT code, PBEsol single point (72 atoms, 60 k-points, spin-polarised): 4.2 min on 16 vCPUs (Intel Xeon)"}, {"method": "PBEsol", "program": "VASP 6.6.1", "values": {"formation energy": -2.28}, "volume_above_measured_percent": -2.1, "magnetic_order": "antiferromagnetic, undecided"}, {"method": "revPBE", "program": "our DFT code", "values": {"formation energy": -2.078}, "volume_above_measured_percent": 4.4, "magnetic_order": "ferromagnetic, undecided", "vCPU_hours": 3.3, "longest_run": "Our DFT code, revPBE single point with band energies (36 atoms, 96 k-points, bands at 50 k-points, spin-polarised): 2.3 min on 16 vCPUs (Intel Xeon)"}, {"method": "RPBE", "program": "our DFT code", "values": {"formation energy": -2.073}, "volume_above_measured_percent": 5.4, "magnetic_order": "ferromagnetic, undecided", "vCPU_hours": 3.3, "longest_run": "Our DFT code, RPBE single point (36 atoms, 96 k-points, spin-polarised): 93 s on 16 vCPUs (Intel Xeon)"}], "GGAs with dispersion forces": [{"method": "BEEF-vdW", "program": "VASP 6.6.1", "values": {"formation energy": -2.24}, "volume_above_measured_percent": 3.5, "magnetic_order": "antiferromagnetic, undecided"}, {"method": "optB86b-vdW", "program": "VASP 6.6.1", "values": {"formation energy": -2.392}, "volume_above_measured_percent": -0.5, "magnetic_order": "antiferromagnetic, undecided"}, {"method": "optB88-vdW", "program": "VASP 6.6.1", "values": {"formation energy": -2.491}, "volume_above_measured_percent": 0.8, "magnetic_order": "antiferromagnetic, undecided"}, {"method": "PBE+D3", "program": "our DFT code", "caution": "Some of these results are doubtful; see the notes after them.", "values": {"formation energy": -2.231}, "volume_above_measured_percent": -0.1, "magnetic_order": "antiferromagnetic", "vCPU_hours": 3.5, "longest_run": "Our DFT code, PBE+D3 single point with band energies (72 atoms, 48 k-points, bands at 40 k-points, spin-polarised): 2.7 min on 16 vCPUs (Intel Xeon)", "notes_on_the_results": {"notes": ["D3's coefficients change steeply with this crystal's size, which may have given it a false cell, energy, modulus or magnetic order."]}}, {"method": "rev-vdW-DF2", "program": "VASP 6.6.1", "values": {"formation energy": -2.38}, "volume_above_measured_percent": -0.1, "magnetic_order": "antiferromagnetic, undecided"}, {"method": "revPBE+D3", "program": "our DFT code", "caution": "Some of these results are doubtful; see the notes after them.", "values": {"formation energy": -2.104}, "volume_above_measured_percent": 0.0, "magnetic_order": "ferromagnetic, undecided", "vCPU_hours": 3.5, "longest_run": "Our DFT code, revPBE+D3 single point (36 atoms, 96 k-points, spin-polarised): 2.2 min on 16 vCPUs (Intel Xeon)", "notes_on_the_results": {"notes": ["D3's coefficients change steeply with this crystal's size, which may have given it a false cell, energy, modulus or magnetic order."]}}, {"method": "rVV10", "program": "VASP 6.6.1", "values": {"formation energy": -2.45}, "volume_above_measured_percent": 2.9, "magnetic_order": "antiferromagnetic, undecided"}, {"method": "vdW-DF-cx", "program": "VASP 6.6.1", "values": {"formation energy": -2.32}, "volume_above_measured_percent": -1.5, "magnetic_order": "antiferromagnetic, undecided"}, {"method": "vdW-DF2", "program": "VASP 6.6.1", "values": {"formation energy": -2.594}, "volume_above_measured_percent": 7.7, "magnetic_order": "antiferromagnetic, undecided"}, {"method": "vdW-DF3-opt2", "program": "VASP 6.6.1", "values": {"formation energy": -2.416}, "volume_above_measured_percent": -0.6, "magnetic_order": "antiferromagnetic, undecided"}], "meta-GGAs": [{"method": "LAK", "program": "VASP 6.6.1", "values": {"formation energy": -2.681}, "volume_above_measured_percent": 2.8, "magnetic_order": "ferromagnetic, undecided"}, {"method": "MS2", "program": "VASP 6.6.1", "values": {"formation energy": -2.395}, "volume_above_measured_percent": -0.7, "magnetic_order": "antiferromagnetic, undecided"}, {"method": "revTPSS", "program": "VASP 6.6.1", "notes": ["In our tests this functional took one or more elements, which it isn't run on, to energies that seem too low by over 0.1 eV per atom. A compound could do the same."], "values": {"formation energy": -2.218}, "volume_above_measured_percent": -0.2, "magnetic_order": "antiferromagnetic, undecided"}, {"method": "r²SCAN", "program": "our DFT code", "values": {"formation energy": -2.552, "cohesive energy": 6.39}, "volume_above_measured_percent": -0.4, "magnetic_order": "ferromagnetic, undecided", "vCPU_hours": 2.9, "longest_run": "Our DFT code, r²SCAN single point with band energies (36 atoms, 96 k-points, bands at 41 k-points, spin-polarised): 1.7 min on 16 vCPUs (Intel Xeon)"}, {"method": "r²SCAN", "program": "VASP 6.6.1", "values": {"formation energy": -2.564, "cohesive energy": 6.37}, "volume_above_measured_percent": -0.3, "magnetic_order": "ferromagnetic, undecided"}, {"method": "r²SCAN", "program": "ABINIT 10.8.3", "notes": ["With this program's PAW files, the formation energies of some oxides, nitrides and fluorides lay 0.04 to 0.07 eV per atom from another program's in tests."], "values": {"formation energy": -2.558}, "volume_above_measured_percent": -0.4, "magnetic_order": "ferromagnetic, undecided"}, {"method": "r²SCAN+D3", "program": "our DFT code", "values": {"formation energy": -2.557}, "volume_above_measured_percent": -1.3, "magnetic_order": "ferromagnetic, undecided", "vCPU_hours": 3.7, "longest_run": "Our DFT code, r²SCAN+D3 single point (36 atoms, 96 k-points, spin-polarised): 1.8 min on 16 vCPUs (Intel Xeon)"}, {"method": "r²SCAN+D4", "program": "our DFT code", "values": {"formation energy": -2.596}, "volume_above_measured_percent": -0.1, "magnetic_order": "ferromagnetic, undecided", "vCPU_hours": 3.5, "longest_run": "Our DFT code, r²SCAN+D4 single point (36 atoms, 96 k-points, spin-polarised): 93 s on 16 vCPUs (Intel Xeon)"}, {"method": "r²SCAN+rVV10", "program": "our DFT code", "values": {"formation energy": -2.597, "cohesive energy": 6.55}, "volume_above_measured_percent": -1.3, "magnetic_order": "ferromagnetic, undecided", "vCPU_hours": 4.3, "longest_run": "Our DFT code, r²SCAN+rVV10 single point (36 atoms, 96 k-points, spin-polarised): 1.7 min on 16 vCPUs (Intel Xeon)"}], "functionals with a Hubbard U": [{"method": "PBE+U", "program": "our DFT code", "is_fitted_to_such_measurements": true, "notes": ["The reference energies of O₂, F₂, Cl₂ and each metal with a U, and most values of U, were fitted to measured formation enthalpies, which may have included this crystal's."], "values": {"formation energy": -2.648}, "volume_above_measured_percent": 4.0, "magnetic_order": "ferromagnetic, undecided", "vCPU_hours": 2.8, "longest_run": "Our DFT code, PBE+U single point (36 atoms, 100 k-points, spin-polarised): 91 s on 16 vCPUs (Intel Xeon)"}, {"method": "r²SCAN+U", "program": "our DFT code", "is_fitted_to_such_measurements": true, "notes": ["The reference energies of O₂, F₂, Cl₂ and each metal with a U, and most values of U, were fitted to measured formation enthalpies, which may have included this crystal's."], "values": {"formation energy": -2.65}, "volume_above_measured_percent": 0.4, "magnetic_order": "ferromagnetic, undecided", "vCPU_hours": 2.8, "H100_GPU_hours": 0.001, "longest_run": "Our DFT code, r²SCAN+U single point with band energies (36 atoms, 100 k-points, bands at 49 k-points, spin-polarised): 2.1 min on 16 vCPUs (AMD EPYC)"}], "hybrid functionals": [{"method": "B3LYP", "program": "our DFT code", "values": {"formation energy": -2.647}, "volume_above_measured_percent": 2.8, "magnetic_order": "ferromagnetic, undecided", "vCPU_hours": 14, "longest_run": "Our DFT code, B3LYP single point (72 atoms, 3 k-points, spin-polarised): 11 min on 32 vCPUs (Intel Xeon)"}, {"method": "HSE06", "program": "our DFT code", "values": {"formation energy": -2.503}, "volume_above_measured_percent": -0.1, "magnetic_order": "ferromagnetic, undecided", "vCPU_hours": 9.0, "H100_GPU_hours": 0.0011, "longest_run": "Our DFT code, HSE06 single point with band energies (36 atoms, 18 k-points, bands at 4 k-points, spin-polarised): 3.5 min on 16 vCPUs (Intel Xeon)", "notes_on_the_results": {"notes": ["Its formation energy is from fcc Ni (space group Fm-3m, antiferromagnetic in the lowest state that our search found in HSE06, unlike the real metal), bcc Nb (space group Im-3m) and O₂ molecules."]}}, {"method": "HSE06+D3", "program": "our DFT code", "caution": "Some of these results are doubtful; see the notes after them.", "values": {"formation energy": -2.47}, "volume_above_measured_percent": -2.3, "magnetic_order": "ferromagnetic, undecided", "vCPU_hours": 12, "longest_run": "Our DFT code, HSE06+D3 single point (72 atoms, 3 k-points, spin-polarised): 5.4 min on 32 vCPUs (AMD EPYC)", "notes_on_the_results": {"notes": ["D3's coefficients change steeply with this crystal's size, which may have given it a false cell, energy, modulus or magnetic order."]}}, {"method": "HSEsol", "program": "our DFT code", "values": {"formation energy": -2.555}, "volume_above_measured_percent": -2.9, "magnetic_order": "ferromagnetic, undecided", "vCPU_hours": 32, "longest_run": "Our DFT code, HSEsol relaxation (72 atoms, 3 k-points, spin-polarised, 7 steps): 22 min on 32 vCPUs (Intel Xeon)"}, {"method": "PBE0", "program": "our DFT code", "values": {"formation energy": -2.526}, "volume_above_measured_percent": -0.1, "magnetic_order": "ferromagnetic, undecided", "vCPU_hours": 18, "longest_run": "Our DFT code, PBE0 single point (72 atoms, 3 k-points, spin-polarised): 15 min on 32 vCPUs (Intel Xeon)", "notes_on_the_results": {"notes": ["Its formation energy is from fcc Ni (space group Fm-3m, antiferromagnetic in the lowest state that our search found in PBE0, unlike the real metal), bcc Nb (space group Im-3m) and O₂ molecules."]}}, {"method": "r²SCAN0", "program": "our DFT code", "values": {"formation energy": -2.75}, "volume_above_measured_percent": -1.4, "magnetic_order": "ferromagnetic, undecided", "vCPU_hours": 11, "longest_run": "Our DFT code, r²SCAN0 single point (72 atoms, 3 k-points, spin-polarised): 5.5 min on 32 vCPUs (Intel Xeon)", "notes_on_the_results": {"notes": ["Its formation energy is from fcc Ni (space group Fm-3m, antiferromagnetic in the lowest state that our search found in r²SCAN0, unlike the real metal), bcc Nb (space group Im-3m) and O₂ molecules."]}}, {"method": "r²SCANh", "program": "our DFT code", "values": {"formation energy": -2.636}, "volume_above_measured_percent": -0.7, "magnetic_order": "ferromagnetic, undecided", "vCPU_hours": 9.4, "longest_run": "Our DFT code, r²SCANh single point (36 atoms, 6 k-points, spin-polarised): 3.5 min on 16 vCPUs (Intel Xeon)"}]}, "without_a_value": [{"methods": ["SCAN in VASP"], "why": "Our set-up doesn't run it."}, {"methods": ["AM05 in VASP"], "why": "It ran, and gave no value of this that we count. Its report says: Elemental O couldn't be calculated in AM05, so there is no formation energy."}, {"methods": ["r²SCAN-L in VASP"], "why": "Our set-up doesn't run it."}, {"methods": ["OFR2 in VASP"], "why": "Our set-up doesn't run it."}]}